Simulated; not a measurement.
{"subject": "a clean grain boundary", "material": "Cu (fcc)", "boundary": "Σ49 (853)[-111] symmetric tilt boundary", "method": "Plane-wave PAW DFT in our DFT code, at 0 K, without vibrations or spin–orbit coupling. The cell is a periodic bicrystal of 128 atoms, with two equivalent boundaries about 12 Å apart. r²SCAN relaxed its atoms (to 0.01 eV/Å, from a shaken start in place of the program's test for saddles) and its third vector, with the other two held at r²SCAN's bulk lattice. The boundary's energy is the bicrystal's excess over the perfect crystal, on the same k-points in the plane. The work of separation is the energy to part one boundary into two faces in the same repeat, so it has no plastic work and no larger reconstruction. The faces are as the cut leaves them, and may keep part of the boundary. r²SCAN relaxed the faces on a coarser mesh, and their energy is on the bicrystal's. The values in PBEsol and RPBE are single points on r²SCAN's structures, scaled evenly to each method's own bulk volume. The bicrystal's mesh has 50 k-points, a Gaussian smearing of 0.15 eV is extrapolated to none, and the smooth cutoff's middle is 450 eV in r²SCAN, 450 eV in PBEsol and 450 eV in RPBE. The search for lower electronic states was on for these energies.", "search": "Potentials only proposed the structures. 941 trials, many with annealing, varied the grains' slide and the boundary's number of atoms, in one coincidence cell alone. Most ran on the learned potential NEP89, and the learned potential PET-MAD ranked the best. The first two searches, which were independent, ended on the same energy. r²SCAN relaxed 4 candidates, and this is the lowest that ended soundly, or the simplest within 0.003 J/m² plus 0.7% of it. The cut is the weakest that the potential found among 120 flat and wavy ones, with the two weakest compared in r²SCAN.", "lab_check": "This sort missed its lab check, of clean boundaries in metals. The median of three of our higher-energy boundaries stood for a polycrystal. The energies were measured hot, and ours are at 0 K. Works of separation are unchecked.", "our_tests": "These are of samples from all our crystals. Of 62 boundaries searched again, about three times as long and from other seeds, 4 fell by 3 to 5% in energy and no other by over 1%. In 30, grains 1.7 times as thick changed the energy by 1.3% on average (at most 6.5%), and the excess volume by 0.03 Å (10% of its mean). Relaxing 13 again, with no symmetry and the program's own tolerances and test for saddles, left 12 within 0.5%, while one grain of the other transformed. On six, VASP's r²SCAN was within 3% of our DFT code's in the work of separation, and in the energy within 4%, or 0.003 J/m² for a twin of 0.02.", "geometry": {"relation": "The upper grain is the lower one turned by 180° about the boundary's normal.", "disorientation_deg": 43.6, "lower_grain's_directions": {"x": "[-111]", "y": "[2 -11 13]"}, "r²SCAN_lattice_constants_A": [3.576, 3.576, 3.576], "in_series": ["symmetric tilt about [-111], at 43.6° (the tilt angle, which is 0° on (110))"]}, "boundary_energy_J_m2": {"r²SCAN": 0.967, "PBEsol": 1.01, "RPBE": 0.787}, "work_of_separation_J_m2": {"r²SCAN": 2.74, "PBEsol": 2.89, "RPBE": 1.9}, "agreement": "The methods agree on the sign of the boundary's energy, and span 23% of r²SCAN's value. The methods agree on the sign of the work of separation, and span 36% of r²SCAN's value.", "r²SCAN_form": {"about": "A bond joins atoms within 3.05 Å. An atom is disturbed if its nearest shells, of twelve or more atoms, lie, as a root mean square, over a tenth of the shortest bond from their places in either grain. A hole's radius is the distance from its middle to the nearest nucleus. Counts are for one boundary.", "excess_volume_A3_per_A2": 0.26, "repeat_in_coincidence_cells": 1, "repeat's_area_A2": 63.3, "the_boundary's_plane_is": "no mirror or glide plane", "disturbed_atoms_per_nm2": 41.1, "net_bonds_missing_per_nm2": 14.2, "bonds_cut_in_separation_per_nm2": 52.1, "shortest_distances_A": {"bicrystal": {"Cu–Cu": 2.3}, "bulk": {"Cu–Cu": 2.53}}, "roomiest_hole's_radius_A": {"bicrystal": 1.98, "bulk": 1.79}}, "r²SCAN_sites": {"about": "The 12 most disturbed of the boundary's unlike sites, and then the bulk's.", "columns": ["element", "height_over_the_boundary_A", "in_each_repeat", "bonds", "shortest_bond_A", "mean_bond_A", "voronoi_volume_A3", "bader_charge_e"], "rows": [["Cu", -0.46, 1, 10, 2.3, 2.44, 11.0, -0.07], ["Cu", -0.52, 1, 10, 2.34, 2.47, 11.4, -0.07], ["Cu", 0.53, 1, 11, 2.37, 2.53, 11.9, -0.03], ["Cu", -0.48, 1, 11, 2.41, 2.53, 11.9, -0.03], ["Cu", 0.55, 1, 11, 2.33, 2.52, 11.5, -0.03], ["Cu", 0.9, 1, 11, 2.32, 2.57, 12.2, 0.02], ["Cu", 0.55, 1, 11, 2.41, 2.54, 12.1, -0.01], ["Cu", 1.03, 1, 11, 2.34, 2.56, 12.2, 0.0], ["Cu", -0.99, 1, 12, 2.52, 2.66, 13.5, 0.07], ["Cu", -0.62, 1, 12, 2.44, 2.59, 12.3, 0.01], ["Cu", -0.65, 1, 12, 2.44, 2.61, 12.6, 0.02], ["Cu", -1.0, 1, 12, 2.47, 2.63, 13.0, 0.06], ["Cu", "bulk", null, 12, 2.53, 2.53, 11.4, 0.0]]}, "r²SCAN_other_forms": [{"repeat_in_coincidence_cells": 1, "boundary_energy_J_m2": 0.981, "excess_volume_A3_per_A2": 0.28}, {"repeat_in_coincidence_cells": 1, "boundary_energy_J_m2": 1.028, "excess_volume_A3_per_A2": 0.26}], "r²SCAN_structure": {"about": "The relaxed bicrystal, in Cartesian Å. One boundary lies at z = 11.82, and the other at about 0.", "cell": [[6.193, 0.0, 0.0], [2.064, 10.218, 0.0], [0.0, 0.0, 23.632]], "atoms": ["Cu 4.25 0.05 0.53", "Cu 2.17 6.28 0.55", "Cu 2.14 3.79 0.55", "Cu 6.54 7.88 0.90", "Cu 2.32 1.44 1.03", "Cu 6.45 5.04 1.51", "Cu 4.43 8.95 1.52", "Cu 6.39 2.55 1.60", "Cu 4.43 6.46 1.65", "Cu 0.26 0.06 1.70", "Cu 4.29 3.91 1.78", "Cu 2.39 7.86 2.35", "Cu 4.37 1.50 2.48", "Cu 2.39 5.31 2.75", "Cu 6.51 9.26 2.90", "Cu 2.30 2.87 3.00", "Cu 6.51 6.74 3.22", "Cu 2.31 0.35 3.35", "Cu 6.45 4.12 3.66", "Cu 4.45 8.03 3.78", "Cu 6.43 1.64 3.90", "Cu 4.45 5.53 4.06", "Cu 2.36 9.41 4.28", "Cu 4.36 3.05 4.42", "Cu 2.38 6.91 4.68", "Cu 4.38 0.55 4.85", "Cu 2.33 4.40 5.05", "Cu 6.51 8.27 5.23", "Cu 2.30 1.89 5.34", "Cu 6.48 5.77 5.54", "Cu 4.41 9.60 5.72", "Cu 6.43 3.22 5.92", "Cu 4.44 7.10 6.13", "Cu 0.24 0.72 6.28", "Cu 4.39 4.61 6.46", "Cu 2.36 8.48 6.68", "Cu 4.36 2.12 6.79", "Cu 2.37 6.00 7.00", "Cu 6.46 9.81 7.20", "Cu 2.30 3.44 7.35", "Cu 6.51 7.31 7.57", "Cu 2.30 0.93 7.68", "Cu 6.44 4.83 7.84", "Cu 4.41 8.65 8.10", "Cu 6.43 2.27 8.24", "Cu 4.44 6.20 8.55", "Cu 2.29 10.03 8.71", "Cu 4.34 3.68 8.82", "Cu 2.39 7.57 9.08", "Cu 4.38 1.19 9.11", "Cu 2.33 5.08 9.23", "Cu 6.44 8.82 9.55", "Cu 2.29 2.43 9.67", "Cu 6.49 6.37 9.94", "Cu 4.35 10.19 10.00", "Cu 6.44 3.85 10.07", "Cu 0.30 1.39 10.82", "Cu 4.50 7.81 10.82", "Cu 4.45 5.25 10.93", "Cu 2.21 9.02 11.17", "Cu 4.33 2.69 11.19", "Cu 4.36 0.25 11.30", "Cu 2.37 6.56 11.33", "Cu 2.34 4.11 11.35", "Cu 4.01 10.17 12.35", "Cu 6.09 3.94 12.37", "Cu 6.12 6.43 12.37", "Cu 1.71 2.34 12.72", "Cu 5.94 8.78 12.85", "Cu 1.80 5.18 13.32", "Cu 3.83 1.27 13.33", "Cu 1.87 7.67 13.41", "Cu 3.83 3.76 13.47", "Cu 8.00 10.15 13.52", "Cu 3.97 6.30 13.60", "Cu 5.86 2.36 14.17", "Cu 3.89 8.72 14.30", "Cu 5.87 4.90 14.56", "Cu 1.75 0.96 14.71", "Cu 5.95 7.35 14.82", "Cu 1.75 3.47 15.04", "Cu 5.95 9.87 15.17", "Cu 1.81 6.09 15.47", "Cu 3.81 2.19 15.60", "Cu 1.83 8.58 15.72", "Cu 3.81 4.69 15.87", "Cu 5.89 0.81 16.10", "Cu 3.90 7.16 16.23", "Cu 5.87 3.31 16.50", "Cu 3.88 9.67 16.67", "Cu 5.92 5.82 16.86", "Cu 1.75 1.95 17.04", "Cu 5.96 8.32 17.16", "Cu 1.77 4.45 17.36", "Cu 3.85 0.62 17.54", "Cu 1.83 7.00 17.74", "Cu 3.81 3.12 17.95", "Cu 8.01 9.49 18.10", "Cu 3.87 5.60 18.27", "Cu 5.89 1.74 18.50", "Cu 3.90 8.10 18.61", "Cu 5.89 4.22 18.81", "Cu 1.80 0.41 19.02", "Cu 5.96 6.77 19.17", "Cu 1.75 2.91 19.39", "Cu 5.96 9.29 19.50", "Cu 1.82 5.39 19.66", "Cu 3.84 1.57 19.92", "Cu 1.83 7.95 20.06", "Cu 3.82 4.02 20.36", "Cu 5.96 0.19 20.53", "Cu 3.92 6.54 20.64", "Cu 5.86 2.65 20.89", "Cu 3.88 9.03 20.93", "Cu 5.93 5.14 21.05", "Cu 1.81 1.40 21.37", "Cu 5.96 7.79 21.49", "Cu 1.77 3.85 21.75", "Cu 3.91 0.03 21.81", "Cu 1.81 6.37 21.88", "Cu 7.96 8.83 22.63", "Cu 3.76 2.41 22.64", "Cu 3.80 4.97 22.75", "Cu 6.05 1.19 22.98", "Cu 3.93 7.53 23.01", "Cu 3.90 9.97 23.12", "Cu 5.89 3.66 23.15", "Cu 5.92 6.10 23.17"]}, "run_times": ["search for the boundary's low forms, on the learned potential NEP89 (in LAMMPS) and the learned potential PET-MAD, 2 runs: 492 to 736 s each on 16 vCPUs (AMD EPYC).", "r²SCAN relaxation of the bulk, in our DFT code (1 atoms): 13 s on 16 vCPUs (AMD EPYC).", "r²SCAN relaxation of one form of the boundary, with single points of it and of the perfect crystal, in our DFT code, 2 runs (128 atoms): 694 to 893 s each on 16 vCPUs (AMD EPYC).", "r²SCAN relaxation of one form of the boundary, with single points of it and of the perfect crystal, in our DFT code, 2 runs (130 to 132 atoms): 353 to 449 s each on 32 vCPUs (AMD EPYC, Intel Xeon).", "r²SCAN single points of the bicrystal and the perfect crystal, in our DFT code, 3 runs (128 to 132 atoms): 875 to 972 s each on 32 vCPUs (AMD EPYC).", "search for the weakest cut, on the learned potential PET-MAD (128 atoms): 151 s on 16 vCPUs (AMD EPYC).", "r²SCAN relaxation and single point of the cleaved cell, in our DFT code, 2 runs (128 atoms): 1,193 to 1,271 s each on 32 vCPUs (AMD EPYC, Intel Xeon).", "PBEsol relaxation of the bulk, in our DFT code (1 atoms): 12 s on 16 vCPUs (AMD EPYC).", "PBEsol single points of the bicrystal and the perfect crystal, in our DFT code (128 atoms): 1,179 s on 16 vCPUs (AMD EPYC).", "PBEsol single point of the cleaved cell, in our DFT code (128 atoms): 615 s on 32 vCPUs (AMD EPYC).", "RPBE relaxation of the bulk, in our DFT code (1 atoms): 13 s on 16 vCPUs (AMD EPYC).", "RPBE single points of the bicrystal and the perfect crystal, in our DFT code (128 atoms): 1,333 s on 16 vCPUs (AMD EPYC).", "RPBE single point of the cleaved cell, in our DFT code (128 atoms): 1,117 s on 32 vCPUs (Intel Xeon)."]}